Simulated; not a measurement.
{"formula": "Mg2Ga2Se4S", "space_group": "P-3m1", "property": "electronic permittivity and Born charges", "method": {"name": "HSE06 perturbation theory, with the ions held, on the structure from r²SCAN+rVV10", "program": "dft", "known_error": "In our tests of HSE06 on 19 crystals without moments, the electronic permittivity was typically 2% from the measured one, and at worst 35% too low."}, "notes": ["The indices and the reflectance, at normal incidence, hold well below the gap and above the vibrations, and the polarisability is by Clausius and Mossotti's relation. A single permittivity is a mean over directions, and the single index and the reflectance follow from the mean electronic permittivity. The principal indices are listed lowest first, and the birefringence is their spread.", "Tensors have x along a and y in the plane of a and b, and a Born tensor is that of the atom at its site's listed position, with a row for each direction of the field. An element's sites are numbered in the structure's order.", "The structure's stability wasn't tested in HSE06.", "The remaining notes are on the crystal's structure and ground state.", "The gap in r²SCAN+rVV10 is typically 20 to 30% too narrow, by our tests."], "caution": "Some of these results are doubtful; see the notes after them.", "values": {"electronic_permittivity": 5.87, "refractive_index": 2.42, "principal_refractive_indices": [2.387, 2.44, 2.44], "birefringence": 0.053, "reflectance_below_the_gap": 0.173, "electronic_polarisability_Å3_per_formula_unit": 29.9, "electronic_permittivity_tensor": [[5.95, 0, 0], [0, 5.95, 0], [0, 0, 5.7]], "born_charges_e": [{"site": "Mg", "mean": 2.28, "tensor": [[2.33, 0, 0], [0, 2.33, 0], [0, 0, 2.19]]}, {"site": "Ga", "mean": 2.51, "tensor": [[2.76, 0, 0], [0, 2.76, 0], [0, 0, 2.0]]}, {"site": "Se1", "mean": -1.86, "tensor": [[-2.36, 0, 0], [0, -2.36, 0], [0, 0, -0.87]]}, {"site": "Se2", "mean": -1.66, "tensor": [[-1.43, 0, 0], [0, -1.43, 0], [0, 0, -2.11]]}, {"site": "S", "mean": -2.53, "tensor": [[-2.59, 0, 0], [0, -2.59, 0], [0, 0, -2.42]]}]}, "structure": {"cell": {"a": 3.838, "c": 15.874}, "sites": [["Mg", "2d", "1/3", "2/3", 0.0936], ["Ga", "2d", "1/3", "2/3", 0.6725], ["Se", "2d", "1/3", "2/3", 0.3966], ["Se", "2d", "1/3", "2/3", 0.8175], ["S", "1a", 0, 0, 0]], "relaxed_in": "r²SCAN+rVV10", "starting_structure": "a calculated one, made by putting other elements into a structure from the Materials Project or the Crystallography Open Database and relaxing it with the learned potential PET-OMat"}, "ground_state": {"method": "r²SCAN+rVV10", "program": "dft", "energy_above_hull_meV_per_atom": 21, "magnetic_order": "none"}, "notes_on_the_results": {"notes": ["Where the gap without exact exchange is narrow or closed, as it is here, HSE06's electronic permittivity can be far off."]}, "run_times": {"this_property": ["HSE06 single point (9 atoms, 72 k-points): 18 s on 16 vCPUs (Intel Xeon).", "HSE06 DFPT permittivity and Born charges with their ground state (9 atoms, 72 k-points, 784-point k-mesh for the field's response in a reduced basis, 1,024-point k-mesh for the sum of the electric susceptibility, 9-point k-mesh for the exact exchange in that response): 9.8 min on 32 vCPUs (AMD EPYC).", "Together these used 5.3 vCPU-hours."]}}